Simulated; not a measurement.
{"case": "O as an interstitial at the interface of NiSi(100) on Si(111)", "method": "The results below are calculated by density functional theory, and not measured. Each follows the name of its functional. The learned potential PET-MAD relaxed 276 starting structures. From its lowest, the roomiest holes and displacements of the best, r²SCAN in our DFT code (PAW, 500 eV, Gaussian smearing of 0.1 eV) relaxed 31 to 0.02 eV/Å on a shifted 3×2 k-mesh, and gave the listed sites' values on 6×4. The slab has a dipole correction. Its two ends are held, at the distance that PET-MAD's relaxation or else the clean cell gave, unless r²SCAN's stress across it was over 0.3 GPa and so reset that. HSE06, also in our DFT code, ran on the whole cell at r²SCAN's structures. Its value is its difference from r²SCAN on 3×2, added to r²SCAN's. Taking that on 2×1 instead moves the energies and shifts that are given by up to 0.03 eV. For 4 of HSE06's sites our DFT code warned that a state with a gap or unpaired electrons might lie lower, which wasn't pursued. Band edges are the bulk crystal's in the same functional, placed in the cell by the potential at its atoms. For the lower density, only each region's lowest site, and any undistorted rival of a distorted one, were relaxed again by r²SCAN in a wider cell, with spin where they had it and values on 3×3. The meshes leave a change of under about 0.03 eV between the densities unresolved. A site has spin only where a moment is given. Nothing has spin–orbit coupling.", "check_against_measurements": "This method failed its check against measurements: r²SCAN missed 14 segregation and partition energies at silicides and germanides by 0.46 eV (root mean square), against 0.28 eV for guessing zero, though nearly all of those rest on one study each and about half weren't at equilibrium. Its shifts at the lowest site missed 22 measured changes in the effective barrier, mostly at unknown densities of dopant, by 0.26 eV, against 0.29 eV for guessing no change, and had the right sign for only 11 of the 15 that were 0.1 eV or more. No measurement tested the segregation energy from the semiconductor's interior, which site is lowest, the barriers themselves, or any value in HSE06 or at the lower density.", "numerical_checks": "In 24 cases at contacts, r²SCAN single points in VASP came within 0.08 eV of our DFT code's for one segregation energy each and any shift, and a finer k-mesh moved those by up to 0.04 eV. A longer search found no lower site for that energy but for a form of Se in Si that only a dense sheet can take. A slab thinner by a fifth moved four dopants' energies at one contact by up to 0.07 eV from the semiconductor's interior and 0.13 eV from the metal's.", "limits": "This is one ordered interface at 0 K, with one dopant atom in each cell. It has no steps, dislocations, vacancies, clusters or second phases, which can dominate a real sample, and nothing tests whether so much of the dopant would dissolve.", "interface": "Calculated figures here are r²SCAN's, unless another method is named. NiSi (MnP type, space group Pnma, with a = 5.11, b = 3.35 and c = 5.57 Å before straining) is laid with its (100) face on Si(111), and its [0 0 1] direction along the semiconductor's [1 −1 0]. The semiconductor has r²SCAN's own lattice, and the contact is strained to fit it, by +3.7% along that direction and −0.4% across it. That leaves it under a mean tension of 3.4 GPa, which a relaxed film lacks. That stress lowers a dopant's energy inside the contact by about 0.11 eV for each 5 Å³ that it adds, and does the opposite for one that shrinks the crystal. This orientation was picked because it fits a small cell, and needn't be the one in which a real film grows. The Si ends in a plane of 4 Si (a whole one has 6). The next plane has 6 Ni, and the one over it 4 Si. The bonds from the semiconductor to the contact, up to 1.2 times the sum of the covalent radii, are 22 Si–Ni of 2.15 to 2.81 Å and 8 Si–Si of 2.48 to 2.66 Å. The slab has 29 Å of the semiconductor under 15 Å of the contact. The contact's far face is held on the strained crystal's sites, and is bare. Hydrogen closes every bond of the semiconductor's far face. The learned potential PET-MAD searched over where each crystal ends and how the two lie, with single atoms of Ni and Si added or removed, and r²SCAN relaxed 10 of its lowest structures. The lowest of those was taken. Short anneals with that potential then found no lower arrangement of the same atoms. The search may have missed a lower structure, and kept only abrupt ones, so any mixing or further reaction of the two crystals is left out. The structure wasn't compared with a measured one.", "definitions": "The segregation energy is that of the cell with O on the lowest site found at the interface, less that with it on the lowest found in one side's interior, both as an interstitial. It is negative where the dopant prefers the interface, which reaches from about 2.2 Å under the boundary to 3.5 Å over it. The boundary is the height at which Si, below, meets NiSi. The energies in sites count from that lowest site at the interface. Every cell is neutral and has one dopant, so in an interior too the dopants form a sheet. Its carriers can pass to the other side, 1 to 2 nm away, so that reference isn't a bulk crystal's at a set Fermi level. The shift is the doped cell's barrier for electrons less the clean cell's, from the electrostatic potential at the deep atoms of each side, so that it includes any band bending in the first 1 to 2 nm. The barrier for holes changes by as much the other way. A barrier lies between the Fermi level and a band edge of bulk Si, and is negative where the Fermi level is in that band. O was also tried in place of Ni or Si, with DFT only where the potential put that near the lowest. Sites that replace different atoms are compared at the chemical potentials that the crystals Si and NiSi set.", "warnings": ["In r²SCAN the fit leaves NiSi under a mean tension of 3.4 GPa, which can move a misfitting dopant's energy there by tenths of an eV from a relaxed film's.", "Some of these results are doubtful; see the notes after them."], "dopant_density_in_1e14_per_cm2": 1.3, "segregation_energy_eV": {"from the interior of Si": {"r2SCAN": -0.37, "HSE06": -0.36}, "from the interior of NiSi": {"r2SCAN": -2.69, "HSE06": -2.79}}, "electron_barrier_shift_eV": {"r2SCAN": 0.02, "HSE06": 0.0}, "lowest_site_at_the_interface": {"relaxed_in": "r2SCAN", "place": "the interface", "sort": "as an interstitial", "height_over_the_boundary_A": -2.1, "neighbours": "2 Si at 1.64 to 1.65 Å"}, "partition_energy_eV": {"inside NiSi less inside Si": {"r2SCAN": 2.33, "HSE06": 2.43}}, "barriers_eV": {"r2SCAN": {"clean": {"for electrons": 0.28, "for holes": 0.49}, "doped": {"for electrons": 0.3, "for holes": 0.47}}, "HSE06": {"clean": {"for electrons": 0.46, "for holes": 0.69}, "doped": {"for electrons": 0.46, "for holes": 0.69}}}, "at_a_lower_density_in_r2SCAN": {"dopant_density_in_1e14_per_cm2": 0.65, "segregation_energy_eV": {"from the interior of Si": -0.38, "from the interior of NiSi": -2.65}, "electron_barrier_shift_eV": 0.01, "neighbours_at_the_interface": "2 Si at 1.64 to 1.65 Å"}, "over_all_sorts_of_site_in_r2SCAN": {"lowest_sort": {"at the interface": "as an interstitial", "inside Si": "as an interstitial", "inside NiSi": "in place of Ni"}, "segregation_energy_eV": {"from the interior of Si": -0.37, "from the interior of NiSi": -2.04}, "electron_barrier_shift_eV": 0.02}, "sites": [{"relaxed_in": "r2SCAN", "place": "the interior of Si", "sort": "as an interstitial", "height_over_the_boundary_A": -16.0, "neighbours": "2 Si at 1.61 Å", "counts_as_the_interface": false, "energy_eV": {"r2SCAN": 0.43}}, {"relaxed_in": "r2SCAN", "place": "the interior of Si", "sort": "as an interstitial", "height_over_the_boundary_A": -14.7, "neighbours": "2 Si at 1.61 Å", "counts_as_the_interface": false, "energy_eV": {"r2SCAN": 0.37, "HSE06": 0.36}}, {"relaxed_in": "r2SCAN", "place": "the interface", "sort": "as an interstitial", "height_over_the_boundary_A": -2.2, "neighbours": "2 Si at 1.64 to 1.65 Å", "counts_as_the_interface": true, "energy_eV": {"r2SCAN": 0.13, "HSE06": 0.15}, "electron_barrier_shift_eV": {"r2SCAN": 0.04, "HSE06": 0.05}}, {"relaxed_in": "r2SCAN", "place": "the interface", "sort": "as an interstitial", "height_over_the_boundary_A": -2.1, "neighbours": "2 Si at 1.64 to 1.65 Å", "counts_as_the_interface": true, "energy_eV": {"r2SCAN": 0.0, "HSE06": 0.0}, "electron_barrier_shift_eV": {"r2SCAN": 0.02, "HSE06": 0.0}}, {"relaxed_in": "r2SCAN", "place": "the interface", "sort": "as an interstitial", "height_over_the_boundary_A": -1.4, "neighbours": "2 Si at 1.63 to 1.69 Å", "counts_as_the_interface": true, "energy_eV": {"r2SCAN": 0.41}, "electron_barrier_shift_eV": {"r2SCAN": 0.08}}, {"relaxed_in": "r2SCAN", "place": "the interface", "sort": "as an interstitial", "height_over_the_boundary_A": -1.2, "neighbours": "2 Si at 1.63 to 1.68 Å", "counts_as_the_interface": true, "energy_eV": {"r2SCAN": 0.33}, "electron_barrier_shift_eV": {"r2SCAN": 0.04}}, {"relaxed_in": "r2SCAN", "place": "the interior of NiSi", "sort": "as an interstitial", "height_over_the_boundary_A": 7.6, "neighbours": "1 Si at 1.64 Å and 3 Ni at 1.93 to 2.03 Å", "counts_as_the_interface": false, "energy_eV": {"r2SCAN": 2.71}}, {"relaxed_in": "r2SCAN", "place": "the interior of NiSi", "sort": "in place of Ni", "height_over_the_boundary_A": 8.0, "neighbours": "3 Si at 1.75 to 1.80 Å", "replaces_atom": 181, "moved_off_that_site_A": 1.2, "counts_as_the_interface": false, "energy_eV": {"r2SCAN": 2.04}}, {"relaxed_in": "r2SCAN", "place": "the interior of NiSi", "sort": "as an interstitial", "height_over_the_boundary_A": 8.5, "neighbours": "1 Si at 1.64 Å and 3 Ni at 1.93 to 2.02 Å", "counts_as_the_interface": false, "energy_eV": {"r2SCAN": 2.69, "HSE06": 2.79}}], "change_in_an_electrons_potential_energy": {"about": "In r²SCAN, with the dopant on that lowest site: the median over the other atoms in slices of 4 Å, against the deep atoms of Si.", "height_over_the_boundary_A": [-29, -26, -23, -19, -14, -10, -6, -2, 2, 6, 10, 14], "eV": [0.0, 0.0, 0.0, 0.0, 0.0, 0.0, -0.01, -0.03, -0.01, -0.02, -0.02, -0.02]}, "structures": {"about": "Cartesian positions in Å, both relaxed in r²SCAN. The doped one has the lowest site at the interface, and began from PET-MAD's relaxed structure. Atoms count from 1.", "cell": [[0.0, 6.6678, 0.0], [-11.5489, 0.0, 0.0], [0.0, 0.0, 59.4635]], "boundary_z": 37.25, "held_atoms": [1, 2, 8, 9, 15, 16, 22, 23, 29, 30, 36, 37, 43, 44, 45, 46, 47, 48, 172, 176, 177, 178, 188, 192, 193, 194, 204, 208, 209, 210, 220, 224, 225, 226], "clean": ["Si -1.926 3.336 7.995", "Si -0.001 4.447 8.755", "Si 0.000 4.446 11.110", "Si -9.624 5.557 11.896", "Si -9.624 5.556 14.252", "Si -7.699 -0.001 15.038", "Si -7.698 -0.002 17.395", "Si -3.851 0.001 7.995", "Si -1.926 1.113 8.755", "Si -1.925 1.112 11.109", "Si 0.000 2.223 11.896", "Si 0.001 2.222 14.252", "Si -9.623 3.333 15.038", "Si -9.623 3.333 17.395", "Si -9.625 3.336 7.995", "Si -7.700 4.447 8.755", "Si -7.699 4.446 11.110", "Si -5.774 5.557 11.896", "Si -5.774 5.556 14.252", "Si -3.849 -0.001 15.038", "Si -3.848 -0.001 17.395", "Si -0.001 0.001 7.995", "Si -9.625 1.113 8.754", "Si -9.624 1.112 11.109", "Si -7.699 2.223 11.896", "Si -7.699 2.222 14.253", "Si -5.774 3.333 15.038", "Si -5.773 3.333 17.395", "Si -5.776 3.336 7.995", "Si -3.851 4.446 8.755", "Si -3.850 4.446 11.110", "Si -1.925 5.557 11.896", "Si -1.924 5.556 14.253", "Si 0.001 -0.001 15.039", "Si 0.001 -0.001 17.396", "Si -7.700 0.001 7.995", "Si -5.776 1.113 8.754", "Si -5.775 1.112 11.109", "Si -3.850 2.223 11.896", "Si -3.849 2.222 14.252", "Si -1.924 3.333 15.038", "Si -1.923 3.332 17.395", "H -1.925 3.336 6.500", "H -3.851 0.001 6.500", "H -9.625 3.336 6.500", "H -0.001 0.001 6.500", "H -5.775 3.336 6.500", "H -7.700 0.001 6.500", "Si -5.773 1.109 18.181", "Si -5.772 1.109 20.538", "Si -3.848 2.220 21.323", "Si -3.848 2.220 23.680", "Si -1.922 3.327 24.465", "Si -1.921 3.324 26.821", "Si 0.000 4.438 27.602", "Si -0.004 4.434 29.955", "Si -9.640 5.555 30.729", "Si -7.698 4.443 18.182", "Si -7.697 4.443 20.540", "Si -5.771 5.554 21.324", "Si -5.770 5.553 23.682", "Si -3.845 -0.002 24.468", "Si -3.843 -0.001 26.825", "Si -1.919 1.106 27.626", "Si -1.918 1.105 29.992", "Si -11.525 2.216 30.754", "Si -1.923 1.110 18.182", "Si -1.922 1.109 20.540", "Si 0.003 2.220 21.324", "Si 0.005 2.219 23.682", "Si -9.619 3.332 24.468", "Si -9.617 3.333 26.825", "Si -7.693 4.440 27.626", "Si -7.692 4.438 29.992", "Si -5.751 5.550 30.754", "Si -3.848 4.444 18.181", "Si -3.847 4.443 20.538", "Si -1.922 5.553 21.325", "Si -1.921 5.552 23.683", "Si 0.003 -0.003 24.470", "Si 0.004 -0.003 26.828", "Si -9.615 1.109 27.602", "Si -9.611 1.109 29.956", "Si -7.690 2.209 30.774", "Si -9.622 1.110 18.181", "Si -9.621 1.109 20.538", "Si -7.697 2.220 21.325", "Si -7.696 2.219 23.683", "Si -5.772 3.331 24.470", "Si -5.771 3.331 26.828", "Si -3.840 4.443 27.602", "Si -3.836 4.443 29.956", "Si -1.916 5.542 30.774", "Si 0.001 4.443 18.181", "Si 0.002 4.443 20.538", "Si -9.623 5.554 21.323", "Si -9.622 5.554 23.680", "Si -7.696 6.661 24.465", "Si -7.695 6.658 26.821", "Si -5.774 1.105 27.602", "Si -5.779 1.100 29.955", "Si -3.865 2.221 30.729", "Si -5.723 5.563 33.114", "Si -3.809 0.041 33.926", "Si -3.752 0.102 36.298", "Si -1.905 5.570 33.146", "Si -11.536 0.029 33.949", "Si -0.270 6.629 36.321", "Si -9.557 1.092 36.722", "Si -3.871 2.226 33.078", "Si -1.921 3.293 33.814", "Si -2.035 2.797 36.078", "Si -0.111 4.288 36.748", "Ni -4.299 2.377 37.747", "Ni -4.572 5.535 40.180", "Ni -4.883 6.060 42.744", "Ni -4.939 2.685 40.264", "Si -5.640 4.165 38.643", "Si -2.778 2.322 39.476", "Si -3.789 4.122 41.840", "Si -6.638 5.790 41.185", "Ni -4.554 2.147 42.814", "Ni -7.732 4.339 37.552", "Ni -7.701 0.414 38.001", "Ni -7.431 3.785 40.186", "Ni -7.772 4.379 42.744", "Ni -7.734 1.077 40.351", "Si -8.592 2.424 38.637", "Si -5.672 0.736 39.204", "Si -6.658 2.459 41.898", "Si -9.557 4.107 41.176", "Ni -7.460 0.475 42.821", "Si -11.497 2.229 33.114", "Si -9.583 3.375 33.926", "Si -9.526 3.436 36.298", "Si -7.679 2.236 33.146", "Si -5.762 3.363 33.949", "Si -6.045 3.295 36.321", "Si -3.783 4.426 36.722", "Si -9.645 5.560 33.078", "Si -7.696 6.626 33.814", "Si -7.810 6.131 36.078", "Si -5.885 0.954 36.748", "Ni -10.074 5.711 37.747", "Ni -10.347 2.201 40.180", "Ni -10.658 2.727 42.744", "Ni -10.714 6.019 40.264", "Si -11.414 0.832 38.643", "Si -8.553 5.656 39.475", "Si -9.564 0.789 41.840", "Si -0.864 2.457 41.185", "Ni -10.329 5.480 42.814", "Ni -1.957 1.005 37.552", "Ni -1.926 3.748 38.001", "Ni -1.656 0.451 40.186", "Ni -1.997 1.046 42.744", "Ni -1.960 4.411 40.351", "Si -2.818 5.757 38.637", "Si -11.446 4.070 39.204", "Si -0.883 5.793 41.898", "Si -3.782 0.774 41.176", "Ni -1.685 3.809 42.821", "Ni -7.444 3.816 45.297", "Ni -7.772 4.391 47.810", "Ni -7.776 1.056 45.346", "Si -8.560 2.419 43.704", "Si -5.678 0.750 44.392", "Si -6.656 2.450 46.931", "Si -9.545 4.122 46.233", "Ni -7.448 0.480 47.877", "Ni -7.434 3.799 50.319", "Ni -7.769 4.382 52.898", "Ni -7.778 1.063 50.393", "Si -8.561 2.415 48.752", "Si -5.670 0.744 49.481", "Si -6.653 2.451 52.013", "Si -9.540 4.118 51.316", "Ni -7.439 0.478 52.964", "Ni -4.559 5.482 45.276", "Ni -4.886 6.061 47.808", "Ni -4.886 2.722 45.352", "Si -5.673 4.082 43.699", "Si -2.786 2.410 44.392", "Si -3.771 4.124 46.928", "Si -6.659 5.791 46.233", "Ni -4.556 2.151 47.876", "Ni -4.547 5.467 50.323", "Ni -4.881 6.049 52.898", "Ni -4.890 2.730 50.392", "Si -5.669 4.084 48.750", "Si -2.783 2.410 49.483", "Si -3.766 4.118 52.013", "Si -6.653 5.785 51.316", "Ni -4.552 2.145 52.964", "Ni -10.333 2.148 45.276", "Ni -10.661 2.727 47.808", "Ni -10.661 6.056 45.352", "Si -11.448 0.748 43.699", "Si -8.561 5.744 44.392", "Si -9.546 0.790 46.928", "Si -0.884 2.457 46.233", "Ni -10.331 5.485 47.876", "Ni -10.322 2.133 50.323", "Ni -10.656 2.715 52.898", "Ni -10.665 6.064 50.392", "Si -11.443 0.750 48.750", "Si -8.557 5.744 49.483", "Si -9.540 0.784 52.013", "Si -0.879 2.451 51.316", "Ni -10.326 5.479 52.964", "Ni -1.670 0.482 45.297", "Ni -1.997 1.058 47.810", "Ni -2.001 4.390 45.346", "Si -2.786 5.753 43.704", "Si -11.452 4.084 44.392", "Si -0.882 5.784 46.931", "Si -3.770 0.788 46.233", "Ni -1.674 3.814 47.878", "Ni -1.659 0.465 50.319", "Ni -1.994 1.048 52.898", "Ni -2.004 4.397 50.393", "Si -2.786 5.749 48.752", "Si -11.445 4.078 49.481", "Si -0.879 5.785 52.013", "Si -3.766 0.784 51.316", "Ni -1.665 3.812 52.964"], "doped": ["Si -1.926 3.336 7.838", "Si -0.001 4.447 8.598", "Si -0.001 4.451 10.953", "Si -9.625 5.562 11.740", "Si -9.625 5.565 14.097", "Si -7.700 0.008 14.884", "Si -7.700 0.011 17.241", "Si -3.851 0.001 7.838", "Si -1.926 1.113 8.597", "Si -1.926 1.117 10.952", "Si -0.001 2.228 11.740", "Si -0.001 2.231 14.097", "Si -9.625 3.342 14.883", "Si -9.624 3.346 17.241", "Si -9.625 3.336 7.837", "Si -7.700 4.447 8.598", "Si -7.700 4.450 10.953", "Si -5.775 5.562 11.740", "Si -5.775 5.565 14.097", "Si -3.850 0.008 14.884", "Si -3.850 0.011 17.241", "Si -0.001 0.001 7.838", "Si -9.625 1.113 8.597", "Si -9.625 1.117 10.952", "Si -7.700 2.228 11.740", "Si -7.700 2.231 14.097", "Si -5.775 3.342 14.884", "Si -5.775 3.345 17.242", "Si -5.775 3.336 7.838", "Si -3.851 4.446 8.598", "Si -3.850 4.450 10.953", "Si -1.926 5.562 11.740", "Si -1.925 5.565 14.097", "Si -0.001 0.009 14.883", "Si 0.000 0.012 17.240", "Si -7.700 0.001 7.838", "Si -5.776 1.113 8.597", "Si -5.775 1.117 10.952", "Si -3.851 2.228 11.740", "Si -3.850 2.231 14.097", "Si -1.925 3.342 14.883", "Si -1.925 3.345 17.241", "H -1.925 3.336 6.343", "H -3.851 0.001 6.343", "H -9.625 3.336 6.343", "H -0.001 0.001 6.343", "H -5.775 3.336 6.343", "H -7.700 0.001 6.343", "Si -5.775 1.122 18.027", "Si -5.774 1.123 20.385", "Si -3.850 2.235 21.170", "Si -3.851 2.236 23.527", "Si -1.929 3.348 24.317", "Si -1.932 3.349 26.676", "Si -0.004 4.480 27.419", "Si -0.007 4.497 29.759", "Si -9.620 5.574 30.548", "Si -7.699 4.456 18.029", "Si -7.699 4.459 20.387", "Si -5.774 5.569 21.173", "Si -5.773 5.569 23.531", "Si -3.851 0.016 24.320", "Si -3.854 0.017 26.680", "Si -1.932 1.127 27.477", "Si -1.937 1.130 29.844", "Si -11.537 2.286 30.513", "Si -1.925 1.122 18.028", "Si -1.924 1.125 20.387", "Si 0.000 2.240 21.170", "Si 0.001 2.247 23.527", "Si -9.619 3.354 24.315", "Si -9.615 3.359 26.672", "Si -7.685 4.455 27.477", "Si -7.678 4.451 29.842", "Si -5.765 5.573 30.664", "Si -3.849 4.456 18.028", "Si -3.849 4.458 20.385", "Si -1.925 5.570 21.175", "Si -1.926 5.573 23.534", "Si -0.001 0.026 24.310", "Si -0.001 0.037 26.665", "Si -9.612 1.135 27.449", "Si -9.606 1.140 29.803", "Si -7.694 2.229 30.663", "Si -9.624 1.123 18.027", "Si -9.624 1.126 20.385", "Si -7.698 2.235 21.173", "Si -7.697 2.236 23.531", "Si -5.773 3.346 24.319", "Si -5.771 3.343 26.678", "Si -3.854 4.464 27.467", "Si -3.859 4.466 29.826", "Si -1.930 5.558 30.622", "Si 0.000 4.458 18.027", "Si 0.000 4.462 20.384", "Si -9.624 5.572 21.172", "Si -9.624 5.576 23.530", "Si -7.696 6.680 24.317", "Si -7.694 6.677 26.675", "Si -5.779 1.122 27.475", "Si -5.786 1.118 29.838", "Si -3.876 2.246 30.615", "Si -5.739 5.570 33.048", "Si -3.801 0.044 33.819", "Si -3.759 0.087 36.200", "Si -1.922 5.542 32.998", "Si -11.520 0.087 33.515", "Si -0.499 6.473 36.513", "Si -9.517 1.205 36.906", "Si -3.882 2.233 32.974", "Si -1.922 3.266 33.731", "Si -2.102 2.765 36.032", "Si -0.127 4.198 36.713", "Ni -4.315 2.388 37.739", "Ni -4.581 5.517 40.193", "Ni -4.882 6.056 42.746", "Ni -4.938 2.694 40.266", "Si -5.634 4.170 38.612", "Si -2.793 2.313 39.477", "Si -3.787 4.115 41.848", "Si -6.640 5.784 41.191", "Ni -4.550 2.142 42.821", "Ni -7.728 4.339 37.525", "Ni -7.609 0.393 37.994", "Ni -7.403 3.791 40.193", "Ni -7.778 4.371 42.747", "Ni -7.699 1.064 40.354", "Si -8.513 2.430 38.692", "Si -5.630 0.739 39.177", "Si -6.650 2.456 41.906", "Si -9.550 4.107 41.149", "Ni -7.459 0.470 42.819", "Si -11.509 2.311 32.838", "Si -9.606 3.384 33.786", "Si -9.512 3.469 36.178", "Si -7.690 2.235 33.050", "Si -5.774 3.361 33.876", "Si -6.055 3.290 36.268", "Si -3.785 4.426 36.689", "Si -9.602 5.554 32.888", "Si -7.716 6.632 33.777", "Si -8.043 6.147 36.066", "Si -5.877 0.960 36.699", "Ni -10.032 5.684 37.646", "Ni -10.352 2.192 40.181", "Ni -10.653 2.720 42.730", "Ni -10.709 6.010 40.230", "Si -11.392 0.842 38.607", "Si -8.547 5.652 39.446", "Si -9.555 0.777 41.822", "Si -0.866 2.448 41.173", "Ni -10.327 5.475 42.796", "Ni -2.053 0.988 37.586", "Ni -1.947 3.712 37.977", "Ni -1.666 0.442 40.181", "Ni -1.992 1.041 42.737", "Ni -1.969 4.397 40.340", "Si -2.865 5.726 38.642", "Si -11.455 4.057 39.180", "Si -0.879 5.787 41.879", "Si -3.787 0.767 41.180", "Ni -1.678 3.806 42.810", "Ni -7.445 3.812 45.296", "Ni -7.773 4.388 47.808", "Ni -7.776 1.052 45.343", "Si -8.562 2.411 43.698", "Si -5.675 0.747 44.393", "Si -6.656 2.445 46.929", "Si -9.548 4.118 46.231", "Ni -7.449 0.476 47.875", "Ni -7.432 3.798 50.317", "Ni -7.768 4.382 52.898", "Ni -7.778 1.062 50.392", "Si -8.561 2.411 48.750", "Si -5.670 0.742 49.480", "Si -6.653 2.451 52.013", "Si -9.540 4.118 51.316", "Ni -7.439 0.478 52.964", "Ni -4.553 5.480 45.275", "Ni -4.886 6.058 47.807", "Ni -4.879 2.719 45.354", "Si -5.675 4.080 43.704", "Si -2.778 2.408 44.388", "Si -3.767 4.122 46.928", "Si -6.656 5.788 46.230", "Ni -4.556 2.149 47.874", "Ni -4.546 5.466 50.322", "Ni -4.881 6.049 52.898", "Ni -4.890 2.729 50.391", "Si -5.669 4.082 48.749", "Si -2.781 2.410 49.482", "Si -3.766 4.118 52.013", "Si -6.653 5.785 51.316", "Ni -4.552 2.145 52.964", "Ni -10.331 2.141 45.267", "Ni -10.659 2.726 47.808", "Ni -10.663 6.050 45.344", "Si -11.444 0.742 43.688", "Si -8.565 5.740 44.388", "Si -9.546 0.786 46.923", "Si -0.881 2.456 46.229", "Ni -10.329 5.482 47.875", "Ni -10.321 2.132 50.323", "Ni -10.656 2.715 52.898", "Ni -10.664 6.063 50.392", "Si -11.441 0.748 48.750", "Si -8.556 5.742 49.482", "Si -9.540 0.784 52.013", "Si -0.879 2.451 51.316", "Ni -10.326 5.479 52.964", "Ni -1.665 0.477 45.291", "Ni -1.994 1.058 47.810", "Ni -1.996 4.389 45.342", "Si -2.780 5.749 43.699", "Si -11.448 4.076 44.382", "Si -0.880 5.782 46.930", "Si -3.764 0.785 46.235", "Ni -1.670 3.812 47.878", "Ni -1.658 0.465 50.319", "Ni -1.994 1.048 52.898", "Ni -2.003 4.397 50.393", "Si -2.784 5.748 48.750", "Si -11.444 4.076 49.481", "Si -0.879 5.785 52.013", "Si -3.766 0.784 51.316", "Ni -1.665 3.812 52.964", "O 0.007 7.162 35.119"]}, "notes_on_the_results": {"warnings": ["Inside NiSi, r²SCAN puts O 0.65 eV lower in place of Ni, so the main value from there isn't counted from its lowest site."]}, "run_times": ["r²SCAN relaxation in our DFT code, 34 runs (226 to 227 atoms): 304 to 1,078 s each on 16 vCPUs (AMD EPYC).", "search of the dopant's sites with the learned potential PET-MAD (226 atoms): 887 s on 16 vCPUs (Intel Xeon).", "r²SCAN single point in our DFT code, 24 runs (2 to 227 atoms): 3 to 847 s each on 16 vCPUs (AMD EPYC).", "HSE06 single point in our DFT code, 5 runs (226 to 227 atoms): 446 to 512 s each on 32 vCPUs (AMD EPYC).", "HSE06 single point in our DFT code, 5 runs (226 to 227 atoms): 367 to 427 s each on 16 vCPUs (AMD EPYC).", "r²SCAN relaxation in our DFT code, 4 runs (452 to 453 atoms): 712 to 984 s each on 32 vCPUs (AMD EPYC).", "r²SCAN single point in our DFT code, 4 runs (452 to 453 atoms): 353 to 878 s each on 32 vCPUs (AMD EPYC).", "r²SCAN band edges of a bulk crystal in our DFT code, 2 runs (2 atoms): 5 s each on 16 vCPUs (AMD EPYC).", "HSE06 band edges of a bulk crystal in our DFT code (2 atoms): 7 s on 16 vCPUs (AMD EPYC)."]}